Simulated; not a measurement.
{"formula": "CaPtAgAl5", "space_group": "Imm2", "property": "relaxed structure and formation energy", "method": {"name": "r²SCAN", "program": "dft", "known_error": "On alloys and other crystals with few anions or none in our tests, it missed measured formation enthalpies by 0.05 eV per atom and volumes by 1.5% on average. Its competing phases and elements may have used any of our builds. Put on one zero, their energies agreed within 0.13 meV per atom in nine of ten, but about one magnetic run in fifty ended in another state."}, "notes": ["The values with spin–orbit coupling rest on a further run, with no atom moved. All the others leave it out.", "The hull is built from a list of measured and predicted phases of these elements, in the same method. Most of those were relaxed by a learned potential and then loosely by DFT, which in a few left the potential's cell as it was.", "In our tests the cohesive energies of 22 transition metals missed by 0.4 eV per atom on average, and a compound carries its elements' errors in proportion.", "The states at the Fermi level are averaged over about 0.1 eV.", "A label such as Al1 counts that element's sites, in the structure's order.", "The formation energy is relative to fcc Ca, fcc Pt, fcc Ag and fcc Al.", "Our list of phases has no other structure of this formula, so none was compared."], "values": {"formation_energy_eV_per_atom": -0.53, "energy_above_hull_meV_per_atom": 57, "cohesive_energy_eV_per_atom": 4.1, "band_gap_eV": 0.0, "states_at_fermi_level_per_eV_per_atom": 0.25, "unenhanced_sommerfeld_coefficient_mJ_per_K2_per_mol_of_atoms": 0.6, "density_g_per_cm3": 5.33, "volume_Å3_per_atom": 18.6, "magnetic_order": "none", "formation_energy_with_spin_orbit_eV_per_atom": -0.526, "band_gap_with_spin_orbit_eV": 0.0, "states_at_fermi_level_with_spin_orbit_per_eV_per_atom": 0.26, "dimensions_of_bonding": 3, "is_polar": true, "nearest_neighbours_Å": {"Pt–Al": 2.43, "Ag–Al": 2.5, "Ca–Ag": 3.18}, "neighbours": {"Ca": "2 Ag at 3.18 Å, 2 Pt at 3.18 Å and 14 Al at 3.34 to 3.84 Å", "Pt": "7 Al (1 at 2.43, 2 at 2.53 and 4 at 2.60 Å) and 2 Ca at 3.18 Å", "Ag": "7 Al (1 at 2.50, 2 at 2.55 and 4 at 2.72 Å) and 2 Ca at 3.18 Å", "Al1": "1 Pt at 2.43 Å, 1 Ag at 2.50 Å (Pt–Al–Ag 180°), 8 Al at 2.86 Å and 2 Ca at 3.74 Å", "Al2": "1 Pt at 2.53 Å, 2 Ag at 2.72 Å, 6 Al at 2.86 to 3.00 Å and 2 Ca at 3.34 Å", "Al3": "1 Ag at 2.55 Å, 2 Pt at 2.60 Å, 6 Al at 2.71 to 3.00 Å and 2 Ca at 3.48 Å"}, "lowest_mixture_of_other_formulas": [{"formula": "Ca2Pt3Al9", "space_group": "Cmcm", "share_of_atoms": 0.583, "formation_energy_eV_per_atom": -0.869}, {"formula": "CaAg2Al3", "space_group": "P6/mmm", "share_of_atoms": 0.208, "formation_energy_eV_per_atom": -0.302, "structure_is_from": "Alexandria"}, {"formula": "Al", "share_of_atoms": 0.118}, {"formula": "CaAg8Al4", "space_group": "I4/mmm", "share_of_atoms": 0.09, "formation_energy_eV_per_atom": -0.183, "structure_is_from": "OQMD"}], "energy_above_that_mixture_meV_per_atom": 57}, "structure": {"cell": {"a": 4.041, "b": 7.476, "c": 9.853}, "sites": [["Ca", "2a", 0, 0, 0], ["Pt", "2b", 0, 0.5, 0.2503], ["Ag", "2b", 0, 0.5, 0.7497], ["Al", "2b", 0, 0.5, 1.0036], ["Al", "4d", 0, 0.1948, 0.3602], ["Al", "4d", 0, 0.1812, 0.6565]], "relaxed_in": "r²SCAN", "before_relaxation": {"source": "a guess, made by putting other elements into a known structure and scaling its cell", "space_group": "Imm2", "cell": {"a": 4.119, "b": 7.207, "c": 10.111}, "sites": [["Ca", "2a", 0, 0, 0], ["Pt", "2b", 0, 0.5, 0.2267], ["Ag", "2b", 0, 0.5, 0.7605], ["Al", "2b", 0, 0.5, 0.9908], ["Al", "4d", 0, 0.1869, 0.3402], ["Al", "4d", 0, 0.1887, 0.6566]]}}, "notes_on_the_results": {"notes": ["DFT reaches this structure both by itself and after a learned potential has taken the relaxation's first steps. No distortion of lower symmetry was looked for, except any that an order of spins or orbitals brings, so the crystal may be unstable against one.", "No moments survive from a start with parallel spins."]}, "run_times": {"relaxation_and_ground_state": ["The learned potential PET-MAD, first guess at the structure, which DFT may not use (8 atoms): 11 s on 4 vCPUs (AMD EPYC).", "r²SCAN single point, 5 runs (8 atoms): from 10 s (72 k-points, spin-polarised) to 18 s (288 k-points, spin-polarised, light settings) on 4 vCPUs (AMD EPYC), summing to 67 s.", "r²SCAN relaxation, 2 runs (8 atoms): 10 s (288 k-points, 5 steps) and 11 s (576 k-points, 4 steps) on 16 vCPUs (AMD EPYC).", "r²SCAN relaxation (8 atoms, 128 k-points, 5 steps): 16 s on 4 vCPUs (AMD EPYC).", "r²SCAN single point with band energies (8 atoms, 288 k-points, bands at 244 k-points): 11 s on 16 vCPUs (AMD EPYC).", "r²SCAN single point with density of states (8 atoms, 135 k-points, 1,080-point k-mesh for the density of states): 24 s on 4 vCPUs (AMD EPYC).", "r²SCAN+SOC single point with density of states (8 atoms, 135 k-points, 1,080-point k-mesh for the density of states): 24 s on 16 vCPUs (AMD EPYC).", "Together these used 23 vCPU-minutes."]}}